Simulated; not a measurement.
{"formula": "AlTiO3", "space_group": "P1", "property": "dielectric response", "method": {"name": "r²SCAN+U (U = 1.4 eV on Ti) finite displacements for the vibrations and the Born charges, by forces and Berry phases, and HSE06 perturbation theory for the electronic permittivity, at 0 K, in its magnetic order", "program": "dft", "known_error": "In our tests of this method on magnetic insulators in which HSE06 gave a value, most of them with a U, the electronic permittivity was typically 5% from the measured one (12 crystals, whose mean errors reached 10%), and the static one typically 7% (15, many measured at room temperature, whose mean errors reached 21%)."}, "notes": ["Perturbation theory here doesn't take r²SCAN with spin, so the electronic permittivity is HSE06's, on the same structure.", "The indices and the reflectance, at normal incidence, hold well below the gap and above the vibrations, and the polarisability is by Clausius and Mossotti's relation. A single permittivity is a mean over directions, and the single index and the reflectance follow from the mean electronic permittivity. The principal indices are listed lowest first, and the birefringence is their spread.", "Tensors have x along a and y in the plane of a and b, and a Born tensor is that of the atom at its site's listed position, with a row for each direction of the field. An element's sites are numbered in the structure's order.", "The listed frequencies are harmonic, at Γ and transverse, with each degenerate set given once. Stability away from Γ wasn't calculated.", "The static permittivity is for a cell that keeps its shape, so it leaves out any part from a piezoelectric strain.", "The remaining notes are on the crystal's structure and ground state.", "The crystal's structure is within 0.1 Å of space group P-1.", "r²SCAN+U can choose the wrong magnetic order, or give one to a crystal that really has none.", "A U can give moments to a compound with one d electron that really has none, as it does the metal SrVO₃, and VO₂, whose ions really pair.", "With a U, an order of the d orbitals can distort a crystal far more than it really does."], "caution": "Some of these results are doubtful; see the notes after them.", "structure": {"cell": {"a": 4.926, "b": 4.933, "c": 5.328, "alpha": 63.46, "beta": 63.83, "gamma": 60.2}, "sites": [["Al", "1a", 0, 0, 0], ["Al", "1a", 0.3038, 0.3044, 0.0909], ["Ti", "1a", 0.5147, 0.5011, 0.4851], ["Ti", "1a", 0.7854, 0.8113, 0.6061], ["O", "1a", 0.1069, 0.7061, 0.8117], ["O", "1a", 0.2078, 0.5893, 0.2889], ["O", "1a", 0.3817, 0.0916, 0.8098], ["O", "1a", 0.6009, 0.9258, 0.2712], ["O", "1a", 0.7113, 0.3762, 0.8073], ["O", "1a", 0.9366, 0.199, 0.2771]], "relaxed_in": "r²SCAN+U (U = 1.4 eV on Ti)", "starting_structure": "a calculated one from the Alexandria database"}, "values": {"static_permittivity": 13.9, "electronic_permittivity": 4.49, "ionic_permittivity": 9.43, "refractive_index": 2.12, "principal_refractive_indices": [1.963, 2.071, 2.307], "birefringence": 0.343, "reflectance_below_the_gap": 0.129, "electronic_polarisability_Å3_per_formula_unit": 6.19, "static_permittivity_tensor": [[14.0, -0.2, 0.9], [-0.2, 13.5, 0.7], [0.9, 0.7, 14.3]], "electronic_permittivity_tensor": [[4.55, 0.47, 0.1], [0.47, 5.03, -0.03], [0.1, -0.03, 3.88]], "born_charges_e": [{"site": "Al1", "mean": 3.31, "tensor": [[3.16, -0.24, 0.21], [0.13, 3.11, 0.04], [-0.03, -0.01, 3.65]]}, {"site": "Al2", "mean": 3.3, "tensor": [[3.12, -0.06, 0.13], [0.19, 3.12, -0.03], [-0.01, 0.04, 3.65]]}, {"site": "Ti1", "mean": 3.48, "tensor": [[4.68, 0.04, 0.4], [0.61, 2.68, 0.29], [0.43, 0.22, 3.09]]}, {"site": "Ti2", "mean": 3.31, "tensor": [[2.8, -0.5, -0.41], [-0.76, 4.09, -0.2], [-0.21, 0.11, 3.04]]}, {"site": "O1", "mean": -2.32, "tensor": [[-2.65, 0.38, -0.49], [0.24, -2.09, -0.45], [-0.55, -0.34, -2.22]]}, {"site": "O2", "mean": -2.52, "tensor": [[-2.96, 0.32, -0.59], [0.24, -2.36, -0.32], [-0.69, -0.28, -2.25]]}, {"site": "O3", "mean": -2.14, "tensor": [[-2.04, -0.07, 0.48], [-0.21, -2.14, -0.23], [0.59, -0.57, -2.25]]}, {"site": "O4", "mean": -2.15, "tensor": [[-2.11, 0.18, -0.21], [-0.33, -2.06, 0.55], [0, 0.65, -2.28]]}, {"site": "O5", "mean": -2.21, "tensor": [[-2.03, -0.1, -0.03], [-0.14, -2.38, 0.67], [-0.05, 0.58, -2.24]]}, {"site": "O6", "mean": -2.05, "tensor": [[-1.98, 0.04, 0.51], [0.01, -1.97, -0.32], [0.53, -0.39, -2.19]]}], "infrared_active_frequencies_cm-1": [235, 269, 296, 304, 318, 330, 333, 355, 361, 378, 394, 409, 418, 451, 474, 484, 493, 506, 521, 534, 568, 581, 597, 635, 669, 671, 731], "permittivity_that_each_adds": [0.19, 0.27, 0.8, 0.17, 0.45, 0.17, 0.48, 0.49, 0.75, 0.51, 0.48, 0.15, 0.14, 0.03, 1.01, 1.08, 1.02, 0.24, 0.17, 0.28, 0.05, 0.19, 0.2, 0.11, 0.0, 0.0, 0.0], "other_optical_frequencies_cm-1": [], "highest_polar_longitudinal_frequency_cm-1": 819}, "ground_state": {"method": "r²SCAN+U", "program": "dft", "energy_above_hull_meV_per_atom": 33, "magnetic_order": "antiferromagnetic"}, "notes_on_the_results": {"notes": ["Of the 9.43 that the ions add to the mean permittivity, 1.08 comes from the vibration at 484 cm⁻¹ (kinetic energy 64% O and 31% Al), 1.02 from that at 493 cm⁻¹ (68% O and 26% Al) and 1.01 from that at 474 cm⁻¹ (72% O and 25% Al). The lowest vibration that adds 0.1 or more is at 235 cm⁻¹ (82% Ti and 12% Al), and adds 0.19. The polar vibrations' mean frequency, weighted by what each adds and taken over inverse squares, is 384 cm⁻¹.", "The lowest optical vibration's kinetic energy is 82% Ti and 12% Al, and the highest one's 98% O.", "Where the gap without exact exchange is narrow or closed, as it is here, HSE06's electronic permittivity can be far off.", "For comparison, the crystal was relaxed again and calculated wholly in PBEsol, with a U of 4 eV on Ti. Its volume there is 0.9% larger. That gives a mean electronic permittivity of 4.38 and a static one of 13.6, with the lowest vibration at 235 cm⁻¹. That relaxation, and any run in PBEsol with phonons or Berry phases, count in this record's times, but not in its values.", "The remaining notes are on the crystal's structure and ground state.", "The crystal's relaxation began in space group R-3 with 10 atoms in the primitive cell, and didn't keep that symmetry."]}, "run_times": {"this_property": ["r²SCAN+U finite-difference Γ-point phonons with their ground state (20 atoms, 140 k-points, spin-polarised): 86 min on 16 vCPUs (AMD EPYC).", "r²SCAN+U single point with Berry-phase polarisation, 61 runs (20 atoms, 280 k-points, spin-polarised): 2.5 to 5.0 min each on 16 vCPUs, summing to 3.3 h.", "HSE06 single point (20 atoms, 48 k-points, spin-polarised): 6.9 min on 16 vCPUs (AMD EPYC).", "HSE06 DFPT permittivity and Born charges with their ground state (20 atoms, 48 k-points, spin-polarised): 52 min on 32 vCPUs (AMD EPYC).", "PBEsol+U single point, 4 runs (20 atoms, spin-polarised): from 15 s (32 k-points, light settings) to 31 s (60 k-points) on 4 vCPUs (AMD EPYC), summing to 88 s.", "PBEsol+U search for the lowest filling of the orbitals, 2 runs (20 atoms, 18 k-points, spin-polarised, light settings): 13 to 85 s each on 4 vCPUs (AMD EPYC).", "PBEsol+U relaxation, 2 runs (20 atoms, spin-polarised): 17 s (200 k-points, 2 steps) and 26 s (60 k-points, 8 steps) on 16 vCPUs (AMD EPYC).", "PBEsol+U single point with band energies, 3 runs (20 atoms, 200 k-points, spin-polarised): from 20 s (bands at 15 k-points) to 39 s (bands at 190 k-points) on 16 vCPUs (AMD EPYC), summing to 81 s.", "PBEsol+U DFPT Γ-point phonons, permittivity and Born charges with their ground state (20 atoms, 72 k-points, 288-point k-mesh for the field's response in a reduced basis, spin-polarised): 57 min on 16 vCPUs (AMD EPYC).", "Together these used 121 vCPU-hours."]}}